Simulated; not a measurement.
{"formula": "Rb2Ba6Sb5HO", "space_group": "I4/mcm", "property": "band gap under pressure", "method": {"name": "r²SCAN+rVV10, from cells of slightly less and more volume with the shape and atoms relaxed, at 0 K", "program": "dft", "known_error": "In our tests of r²SCAN on nine mostly stiff crystals without moments, the gap's dE/d ln V was on average 1.0 eV from the measured one and its dE/dP 7 meV per GPa, though a soft crystal's error per GPa can be many times that."}, "notes": ["The slopes leave out spin–orbit coupling, which can change them.", "The remaining notes are on the crystal's structure and ground state.", "Without spin–orbit coupling, a narrow gap in r²SCAN+rVV10 of a compound of Sb, Te, Hg or Tl can be too wide as well as too narrow."], "caution": "Some of these results are doubtful; see the notes after them.", "values": {"gap_slope_with_pressure_meV_per_GPa": -29.8, "gap_slope_with_log_volume_eV": 0.82, "least_direct_gap_slope_with_log_volume_eV": 1.0, "hydrostatic_bulk_modulus_GPa": 27.4}, "structure": {"cell": {"a": 8.822, "c": 28.066}, "sites": [["Rb", "8h", 0.1677, 0.6677, 0], ["Ba", "8f", 0, 0, 0.0932], ["Ba", "16l", 0.1586, 0.6586, 0.194], ["Sb", "4a", 0, 0, 0.25], ["Sb", "16l", 0.116, 0.616, 0.3974], ["O", "4b", 0, 0.5, 0.25], ["H", "4c", 0, 0, 0]], "relaxed_in": "r²SCAN+rVV10", "starting_structure": "a calculated one from the Materials Project"}, "ground_state": {"method": "r²SCAN+rVV10", "program": "dft", "energy_above_hull_meV_per_atom": 16, "band_gap_eV": 1.1, "band_gap_with_spin_orbit_eV": 1.06, "magnetic_order": "none"}, "notes_on_the_results": {"notes": ["With 2% less and more volume (steps of 0.02 in ln V), and the shape and atoms relaxed, the pressure changes by +0.57 and −0.52 GPa, which is a bulk modulus of 27.4 GPa. Each 1% of volume changes a by 0.28% and c by 0.44%.", "The r²SCAN+rVV10 gap changes by −17 meV when squeezed and by +15 meV when stretched, so dE/d ln V is 0.82 eV and dE/dP is −29.8 meV per GPa.", "The least direct gap changes by −21 meV when squeezed and by +19 meV when stretched, so its dE/d ln V is 1.00 eV and its dE/dP is −36.4 meV per GPa.", "A slope of under 1 eV in the volume is within the method's error, so even its sign is unsure."]}, "run_times": {"this_property": ["r²SCAN+rVV10 relaxation in a fixed cell, 5 runs (30 atoms, 36 k-points): from 18 s (1 step) to 47 s (4 steps) on 16 vCPUs, summing to 2.7 min.", "r²SCAN+rVV10 single point with band energies, 3 runs (30 atoms, 9 k-points): from 15 s (bands at 16 k-points) to 30 s (bands at 27 k-points) on 16 vCPUs, summing to 72 s.", "Together these used 62 vCPU-minutes."]}}